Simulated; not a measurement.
{"formula": "K2Pb2O3", "space_group": "I2_13", "property": "spin–orbit splittings at the band edges", "method": {"name": "r²SCAN with spin–orbit coupling", "program": "dft", "known_error": "In our tests on 11 semiconductors with no atom heavier than tellurium, r²SCAN's split-off energies were typically 5% under the measured ones (in Carrier and Wei, arXiv:cond-mat/0403409), while its gaps are usually too narrow, and its spin splittings have had only one test against measurement (Sakano et al., arXiv:1205.3005)."}, "notes": ["The bands, and so the gap, were made self-consistent with spin–orbit coupling, with no atom moved.", "Coordinates of k are in the reciprocal axes of the conventional cell.", "The remaining notes are on the crystal's structure and ground state.", "The gap in r²SCAN is typically 20 to 30% too narrow, by our tests.", "With spin–orbit coupling a gap in r²SCAN is usually too narrow, so it needn't be nearer the real one than the gap without."], "caution": "The crystal's structure or ground state is in some doubt; see the notes after the results.", "structure": {"cell": {"a": 8.45}, "sites": [["K", "8a", 0.0239, 0.0239, 0.0239], ["Pb", "8a", 0.2567, 0.2567, 0.2567], ["O", "12b", 0.2858, 0, 0.25]], "relaxed_in": "r²SCAN", "starting_structure": "a measured one from the Crystallography Open Database"}, "values": {"r²SCAN_gap_without_the_coupling_eV": 1.99, "r²SCAN_gap_with_the_coupling_eV": 1.4, "valence_top_at": "H", "conduction_bottom_at": "near k = (0.96, 0.04, 0)", "valence_spin_splitting_meV": 0, "valence_spin_splitting_coefficient_α_eV_Å": 0.12, "conduction_spin_splitting_meV": 82, "conduction_spin_splitting_coefficient_α_eV_Å": 0.95}, "ground_state": {"method": "r²SCAN", "program": "dft", "energy_above_hull_meV_per_atom": 0, "magnetic_order": "none"}, "notes_on_the_results": {"notes": ["Without the coupling, neither edge is a threefold level that lies clear of the other bands, so no split-off energy is given.", "Spins at the valence edge: the band's two branches lie within 1 meV of each other. Near H they part by 2αk, with a linear coefficient α of 0.12 eV Å in every direction. The spins point towards the point or away from it, in a radial pattern. Their component along any one axis makes up at most 33% of their squared length, with each direction of k weighted by its splitting squared. Rashba's pattern makes up 0% of the spins' squared length, with the same weights.", "Spins at the conduction edge: the band's two branches lie 82 meV apart. The edge lies 0.044 Å⁻¹ from H, where time reversal makes them meet, and 20 meV lower than the band there. Near H they part by 2αk, with a linear coefficient α of 0.95 eV Å in every direction. The spins point towards the point or away from it, in a radial pattern. Their component along any one axis makes up at most 33% of their squared length, with each direction of k weighted by its splitting squared. Rashba's pattern makes up 0% of the spins' squared length, with the same weights.", "The remaining notes are on the crystal's structure and ground state.", "Learned potentials relaxed some other structures of this formula and put them higher, and DFT didn't calculate them, so one may still be lower."]}, "run_times": {"this_property": ["r²SCAN+SOC single point with band energies (14 atoms, 32 k-points, with a search for the band edges over many further k-points): 31 s on 16 vCPUs (AMD EPYC)."]}}